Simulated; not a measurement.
{"formula": "LiMnNp2O8", "space_group": "Cmmm", "property": "magnetic ground state among collinear orders", "method": {"name": "r²SCAN+U (U = 1.7 eV on Mn and 1 eV on Np)", "program": "dft", "known_error": "On oxides and halides with a U in our tests, it told rightly whether a magnet has a net moment or is an antiferromagnet in 158 of 184, missed measured ordered moments by 0.3 μB on average, and gave an order to 10 of 11 that really have none."}, "notes": ["The moments are spins alone, and a site's is that within a sphere whose radius is about 0.4 of its atom's shortest bond.", "A label such as O2 counts that element's sites, in the structure's order.", "The values with spin–orbit coupling rest on a further run, with no atom moved and the spins started along c. All the others leave it out. A small change in an actinide's spin doesn't show that the coupling matters little.", "The moments on neptunium are the spins alone, without the orbital moment, which opposes the spin and is usually as large or larger. The real moments on neptunium, and their order, may be quite different, or they may vanish.", "In our tests on oxides, the gap in r²SCAN with a U missed measured ones by 0.5 eV on average, and was about as often too wide as too narrow."], "caution": "Some of these results are doubtful; see the notes after them.", "values": {"magnetic_order": "antiferromagnetic", "kind_of_order_is_decided_in_this_method": true, "net_moment_μB_per_formula_unit": 0.0, "site_moments_μB": {"Mn": [3.28, -3.28], "Np": [1.0, -1.0], "O2": [0.07, -0.07], "O3": [0.05, -0.05]}, "with_spin_orbit": {"sizes_of_spin_moments_μB": {"Mn": 3.29, "Np": 0.92}}, "without_it_on_the_same_k_points": {"sizes_of_spin_moments_μB": {"Mn": 3.28, "Np": 1.0}}, "list_of_orders": [{"order": "the ground state's order (spins opposed in all of the Np–Np pairs at 3.43 Å, none of the Mn–Np pairs at 3.67 Å and none at 3.69 Å)", "energy_meV_per_magnetic_atom": -1.9}, {"order": "parallel spins", "energy_meV_per_magnetic_atom": 0}, {"order": "spins opposed in all of the Np–Np pairs at 3.43 Å, all of the Mn–Np pairs at 3.67 Å and none at 3.69 Å", "energy_meV_per_magnetic_atom": 8.9}, {"order": "Mn opposed to Np (spins opposed in none of the Np–Np pairs at 3.43 Å, all of the Mn–Np pairs at 3.67 Å and all at 3.69 Å)", "energy_meV_per_magnetic_atom": 26}]}, "structure": {"cell": {"a": 6.471, "b": 6.436, "c": 6.971}, "sites": [["Li", "2a", 0, 0, 0], ["Mn", "2d", 0, 0, 0.5], ["Np", "4l", 0, 0.5, 0.2459], ["O", "4i", 0, 0.3069, 0], ["O", "4j", 0, 0.2902, 0.5], ["O", "8o", 0.2061, 0, 0.2619]], "relaxed_in": "r²SCAN+U (U = 1.7 eV on Mn and 1 eV on Np)", "starting_structure": "a calculated one from the Alexandria database"}, "ground_state": {"method": "r²SCAN+U", "program": "dft", "energy_above_hull_meV_per_atom": 73}, "notes_on_the_results": {"notes": ["By their coarse meshes of k-points, the list's energies can be several meV off.", "Spins are opposed in all of the Np–Np pairs at 3.43 Å and in none at 3.54 Å. The spins form (001) layers 1.8 to 3.4 Å apart, three up and three down.", "This is the lowest state found from ten collinear starts. The list's distances and energies, per Mn or Np atom, are from rougher runs with fewer k-points, on the structure relaxed from parallel spins. With the full k-points, and relaxed only where that promised a gain, this state lies 1.9 meV per Mn or Np atom below parallel spins. Relaxing this order promised next to no gain, so its structure is the one to which the parallel start relaxed. The list leaves out further states, from +10.1 up.", "The electrons with a U may settle in several states, and this is the lowest that a search found in this cell."]}}